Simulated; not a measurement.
{"formula": "Ti3VSe6", "space_group": "R-3", "property": "orbital make-up of the electronic states", "method": {"name": "r²SCAN, with Löwdin's projections of the states", "program": "our DFT code", "known_error": "In our tests on 61 crystals, our DFT code and VASP agreed within 0.05 eV on a centre and 1 point on a share nine times in ten, but another choice of orbitals often changes a share by 10 to 60% of itself, and typically moves a centre by 0.1 eV, or by 0.3 for an early metal's d and 0.7 for a metal's p."}, "notes": ["Our DFT code projects the states on free atoms' orbitals, made orthogonal by Löwdin's method, and our own script averages over energy, so counts and shares are approximate.", "A shell's centre is the mean energy of the middle 80% of its filled states, over all its element's atoms, and its marks are the means around their 10% and 90% points. Its count includes its share of the bonds, so a formally empty shell has one too.", "Energies are from the Fermi level, and states are counted down to −17 eV. A shell may have gaps between its marks, so its centre is a mean and needn't be a level. Weight in a distant band can pull a mark far out, and the centre too.", "Densities of states are of both spins, and are converged to about 5%, except beside narrow peaks and in dips. Those at the Fermi level are averaged over about 0.1 eV, so beside a steep edge they take in its tail.", "The rest of the states lies in shells that aren't named, such as most elements' outer s, or in no orbital, as between the atoms. Most metals' empty p shells aren't projected on, so their neighbours' counts and shares take in part of that weight.", "These states are calculated without spin–orbit coupling, which would split Se 4p.", "The remaining notes are on the crystal's structure and ground state.", "Without a U, r²SCAN can turn an insulating sulfide or selenide with moments into a metal, as r²SCAN did GaV₄S₈ in our tests, though most such metals had no gap in HSE06 either.", "r²SCAN can give a metal moments that are too large, or that the real one lacks, and can choose the wrong order."], "values": {"filled_shells": {"Ti 3d": {"electrons_per_atom": 2.7, "centre_eV": -2.81, "lower_mark_eV": null, "upper_mark_eV": -0.3}, "V 3d": {"electrons_per_atom": 3.8, "centre_eV": -1.73, "lower_mark_eV": -4.6, "upper_mark_eV": -0.5}, "Se 4p": {"electrons_per_atom": 4.6, "centre_eV": -3.67, "lower_mark_eV": -5.4, "upper_mark_eV": -1.9}}, "states_at_the_fermi_level_per_eV_per_atom": 0.47, "mean_states_per_eV_per_atom_in_ranges_from_the_fermi_level": {"−1.5 to 0 eV": 0.38, "−0.3 to 0 eV": 0.4, "0 to 0.3 eV": 0.46, "0 to 1.5 eV": 0.86}, "shares_at_the_fermi_level_percent": {"Ti 3d": 83, "Se 4p": 9, "V 3d": 4, "the rest": 3}, "states_at_the_fermi_level_per_eV_per_atom_of_its_element": {"Ti 3d": 1.31, "V 3d": 0.2, "Se 4p": 0.074}}, "structure": {"cell": {"a": 6.246, "c": 18.297}, "sites": [["Ti", "3a", 0, 0, 0], ["Ti", "6c", 0, 0, 0.3331], ["V", "3b", 0, 0, 0.5], ["Se", "18f", -0.0006, 0.3345, 0.4168]], "relaxed_in": "r²SCAN", "starting_structure": "a calculated one from the Open Quantum Materials Database"}, "ground_state": {"method": "r²SCAN", "program": "our DFT code", "energy_above_hull_meV_per_atom": 1, "magnetic_order": "ferrimagnetic"}, "notes_on_the_results": {"notes": ["Part of Ti 3d lies far down, among the s bands, which pull its lower mark down to −7.0 eV, so that isn't given as a value.", "Within 1.5 eV of the Fermi level the density of states, per eV and atom and averaged over about 0.1 eV, is highest (1.42) at +0.85 eV. It stays above half of that from +0.53 to +1.33 eV. Within 1.5 eV of the Fermi level it is lowest (0.11) at −1.15 eV."]}, "run_times": {"this_property": ["Our DFT code, r²SCAN single point with density of states (10 atoms, 7×7×7 k-mesh, 13×13×13 k-mesh for the density of states, spin-polarised): 89 s on 16 vCPUs (AMD EPYC)."]}}